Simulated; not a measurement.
{"formula": "La2H5", "space_group": "I4_1/amd", "property": "Seebeck coefficient against doping and temperature", "of": {"carriers": "holes"}, "method": {"name": "Boltzmann equation at a constant relaxation time, on HSE06's bands with spin–orbit coupling, as our own script fitted them to its levels and r²SCAN's", "program": "The DFT code and BoltzTraP2 26.3.1", "known_error": "In our tests on five undoped semimetals at 300 K, it had the wrong sign in two, and missed the measured coefficients by 8 to 79 μV/K, while it gave another, Fe₂VAl, a false gap of about 1 eV. In later tests with the DFT code on ScAs and WSi₂, whose bands overlap by over 1 eV, it had the right signs, and missed their small coefficients by up to 7 μV/K. Our only test on a doped crystal whose bands overlap by over 0.1 eV in r²SCAN was Cu₃SbSe₄, which is really a semiconductor, and there it missed measured coefficients by up to 370 μV/K."}, "notes": ["Each mass is that of one parabolic band with as many holes and the same conductivity or Seebeck coefficient. Those are of the holes alone, and count the undoped crystal's own among them.", "The values without an axis are for grains of all orientations side by side.", "While one sign of carrier conducts, the coefficient depends on how the relaxation time changes with energy, and not on its length. The second set of values has scattering in proportion to the density of states, which in doped crystals missed measurements by more, nearly always falling short, and sometimes had the wrong sign. Among undoped semimetals it had the measured sign in CoSi, NbP, NbAs, TaAs and ScAs, but on r²SCAN's bands not in Fe₂VAl.", "Doping only moves the Fermi level in the static crystal's bands, which is crude at 10²¹ per cm³. Phonon drag and polarons are left out, and whether the crystal can be so doped or so heated isn't calculated."], "caution": "Some of these results are doubtful; see the notes after them.", "values": {"net_doping_per_cm3": [1e+18, 1e+19, 1e+20, 1e+21], "seebeck_coefficient_microvolt_per_K": {"300 K": [-3, -3, -2, -3], "600 K": [-7, -7, -7, -5], "900 K": [-12, -12, -11, -7]}, "seebeck_coefficient_with_scattering_by_density_of_states_microvolt_per_K": {"300 K": [9, 9, 8, -1], "600 K": [14, 14, 13, -1], "900 K": [15, 14, 13, 0]}, "seebeck_coefficient_by_axis_microvolt_per_K": {"a": {"300 K": [4, 4, 5, 7], "600 K": [2, 2, 3, 12], "900 K": [-3, -3, -1, 13]}, "c": {"300 K": [-7, -7, -7, -10], "600 K": [-13, -13, -14, -19], "900 K": [-18, -18, -19, -25]}}, "conductivity_over_relaxation_time_1e18_per_ohm_m_s": {"300 K": [120, 120, 120, 120], "600 K": [120, 120, 120, 120], "900 K": [130, 130, 120, 120]}, "conductivity_over_relaxation_time_by_axis_1e18_per_ohm_m_s": {"a": {"300 K": [72, 72, 72, 80], "600 K": [75, 75, 75, 81], "900 K": [79, 79, 79, 83]}, "c": {"300 K": [230, 230, 230, 200], "600 K": [220, 220, 220, 200], "900 K": [220, 220, 220, 190]}}, "undoped_seebeck_coefficient_microvolt_per_K": {"300 K": -3, "600 K": -7, "900 K": -12}, "undoped_seebeck_coefficient_with_scattering_by_density_of_states_microvolt_per_K": {"300 K": 9, "600 K": 14, "900 K": 15}, "undoped_seebeck_coefficient_by_axis_microvolt_per_K": {"a": {"300 K": 4, "600 K": 2, "900 K": -3}, "c": {"300 K": -7, "600 K": -13, "900 K": -18}}, "undoped_conductivity_over_relaxation_time_1e18_per_ohm_m_s": {"300 K": 120, "600 K": 120, "900 K": 130}, "undoped_conductivity_over_relaxation_time_by_axis_1e18_per_ohm_m_s": {"a": {"300 K": 72, "600 K": 75, "900 K": 79}, "c": {"300 K": 230, "600 K": 220, "900 K": 220}}, "undoped_carriers_of_each_sign_per_cm3": {"300 K": 9.4e+20, "600 K": 9.9e+20, "900 K": 1.1e+21}, "fermi_level_below_the_valence_band_top_eV": {"300 K": [0.62, 0.62, 0.63, 0.74], "600 K": [0.62, 0.62, 0.63, 0.75], "900 K": [0.63, 0.63, 0.64, 0.75]}, "conductivity_mass_in_electron_masses": {"300 K": [0.55, 0.56, 0.57, 0.69], "600 K": [0.57, 0.58, 0.59, 0.7], "900 K": [0.61, 0.61, 0.62, 0.72]}, "seebeck_mass_in_electron_masses": {"300 K": [0.48, 0.48, 0.49, 0.5], "600 K": [0.5, 0.5, 0.5, 0.54], "900 K": [0.54, 0.54, 0.54, 0.6]}, "overlap_of_these_bands_eV": 1.09}, "structure": {"origin_choice": 2, "cell": {"a": 5.593, "c": 11.325}, "sites": [["La", "8e", 0, 0.25, 0.1209], ["H", "4a", 0, 0.75, 0.125], ["H", "16f", 0.2695, 0, 0]], "relaxed_in": "r²SCAN", "starting_structure": "a calculated one from the Materials Project"}, "ground_state": {"method": "r²SCAN", "program": "dft", "energy_above_hull_meV_per_atom": 0, "magnetic_order": "none"}, "notes_on_the_results": {"notes": ["The bands are r²SCAN's, corrected by a fit to HSE06's own levels at 54 k-points. Near the edges the fit misses a point that is left out of it by about 15 meV, on average.", "The bands have an overlap of 1.09 eV, against an overlap of 0.96 eV in r²SCAN with spin–orbit coupling. A narrow gap or an overlap can change much with the method, and these results with it. HSE06 places f bands only roughly, so these results would be unreliable if the narrow f bands of La lay near a band edge, which this calculation doesn't tell.", "Within 0.3 eV of their top, the valence bands have maxima at the zone-boundary point k = (0.5, 0.5, 0) (2 valleys). Here k is in the reciprocal axes of the conventional cell. Near the valence band's top the fit misses one of HSE06's own levels by 47 meV, so a valley there may be only the fit's, and the holes' masses and coefficients may be well off. Valleys with a barrier of under 15 meV between them count as one.", "BoltzTraP2 interpolated the bands from 663 k-points that symmetry leaves distinct, and misses further points in and around the overlap by about 5 meV.", "If the real crystal has a gap, even HSE06 may leave it too narrow or closed, since the structure was relaxed without one, which can move the bonds that set it.", "The undoped crystal's own electrons and holes change the coefficient by 10 μV/K or more up to 10²¹ per cm³ at 300 K, up to 10²¹ at 600 K and up to 10²¹ at 900 K, and the second set's often at heavier doping and lower temperature too. Those values, of which some even have their sign reversed, hang on the overlap, and on giving electrons and holes the same relaxation time.", "The undoped values hang on the overlap, and the coefficient above all on the assumption that electrons and holes have the same relaxation time. At 300, 600 and 900 K the two sets disagree even in its sign, so the bands alone don't settle it.", "No doping that was calculated gives the coefficient the carriers' own sign, so they have no power factor.", "The remaining notes are on the crystal's structure and ground state.", "The crystal's relaxation began in space group I4_1md with 14 atoms in the primitive cell, and ended within 0.03 Å of the higher symmetry of space group I4_1/amd."]}, "run_times": {"this_property": ["r²SCAN+SOC single point with band energies, 10 runs (14 atoms, 288 k-points): from 10 s (bands at 4 k-points) to 51 s (bands at 126 k-points) on 16 vCPUs (Intel Xeon), summing to 4.8 min.", "Gaussian-process model of a hybrid's correction to the bands, 4 runs: 1 to 2 s each on 4 vCPUs (AMD EPYC), summing to 5 s.", "HSE06+SOC single point with band energies, 3 runs (14 atoms, 75 k-points, light settings): from 1.8 min to 2.3 min (both of those: bands at 12 k-points) on 16 vCPUs (Intel Xeon), summing to 6.3 min.", "BoltzTraP2, band interpolation and Boltzmann transport (14 atoms, 16 bands, 663 irreducible k-points): 21 s on 4 vCPUs (AMD EPYC).", "BoltzTraP2, band interpolation and search for valleys (14 atoms, 16 bands, 663 irreducible k-points): 13 s on 4 vCPUs (AMD EPYC).", "Together these used 3.0 vCPU-hours."]}}